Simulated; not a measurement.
{"formula": "ScMgCu4In2", "space_group": "P4/mmm", "property": "relaxed structure and formation energy", "method": {"name": "r²SCAN", "program": "dft", "known_error": "On alloys and other crystals with few anions or none in our tests, it missed measured formation enthalpies by 0.05 eV per atom and volumes by 1.5% on average. Its competing phases and elements may have used any of our builds. Put on one zero, their energies agreed within 0.13 meV per atom in nine of ten, but about one magnetic run in fifty ended in another state."}, "notes": ["A learned potential took the relaxation's first steps, and DFT finished it. No distortion of lower symmetry was looked for, except any that an order of spins or orbitals brings, so the crystal may be unstable against one.", "The hull is built from a list of measured and predicted phases of these elements, in the same method. Most of those were relaxed by a learned potential and then loosely by DFT, which in a few left the potential's cell as it was.", "In our tests the cohesive energies of 22 transition metals missed by 0.4 eV per atom on average, and a compound carries its elements' errors in proportion.", "The states at the Fermi level are averaged over about 0.1 eV.", "A label such as In1 counts that element's sites, in the structure's order.", "The formation energy is relative to hcp Sc (ferromagnetic in r²SCAN, unlike the real metal; the moments lower that metal by about 40 meV per Sc atom), hcp Mg, fcc Cu and tetragonal In.", "Our list of phases has no other structure of this formula, so none was compared."], "values": {"formation_energy_eV_per_atom": -0.207, "energy_above_hull_meV_per_atom": 61, "cohesive_energy_eV_per_atom": 3.47, "band_gap_eV": 0.0, "states_at_fermi_level_per_eV_per_atom": 0.28, "unenhanced_sommerfeld_coefficient_mJ_per_K2_per_mol_of_atoms": 0.66, "density_g_per_cm3": 7.21, "volume_Å3_per_atom": 15.93, "magnetic_order": "none", "dimensions_of_bonding": 3, "is_polar": false, "nearest_neighbours_Å": {"Cu–In": 2.74, "Mg–Cu": 2.74, "Sc–Cu": 2.75}, "neighbours": {"Sc": "8 Cu at 2.75 Å and 6 In (2 at 3.16 and 4 at 3.17 Å)", "Mg": "8 Cu at 2.74 Å and 6 In (2 at 3.16 and 4 at 3.17 Å)", "Cu": "2 Mg at 2.74 Å, 4 In (2 at 2.74 and 2 at 2.75 Å), 2 Sc at 2.75 Å and 6 Cu (1 at 3.16 and 5 at 3.17 Å)", "In1": "8 Cu at 2.74 Å, 2 Sc at 3.16 Å and 4 Mg at 3.17 Å", "In2": "8 Cu at 2.75 Å, 2 Mg at 3.16 Å and 4 Sc at 3.17 Å"}, "lowest_mixture_of_other_formulas": [{"formula": "MgCu4In", "space_group": "F-43m", "share_of_atoms": 0.375, "formation_energy_eV_per_atom": -0.121, "structure_is_from": "the Materials Project"}, {"formula": "ScCu4In", "space_group": "F-43m", "share_of_atoms": 0.375, "formation_energy_eV_per_atom": -0.3, "structure_is_from": "the Materials Project"}, {"formula": "ScMgIn2", "space_group": "P4/mmm", "share_of_atoms": 0.25, "formation_energy_eV_per_atom": -0.439, "structure_is_from": "Alexandria"}], "energy_above_that_mixture_meV_per_atom": 61}, "structure": {"cell": {"a": 4.488, "c": 6.327}, "sites": [["Sc", "1a", 0, 0, 0], ["Mg", "1d", 0.5, 0.5, 0.5], ["Cu", "4i", 0, 0.5, 0.2504], ["In", "1b", 0, 0, 0.5], ["In", "1c", 0.5, 0.5, 0]], "relaxed_in": "r²SCAN", "before_relaxation": {"source": "a calculated one from the Open Quantum Materials Database", "space_group": "P4/mmm", "cell": {"a": 4.508, "c": 6.38}, "sites": [["Sc", "1a", 0, 0, 0], ["Mg", "1d", 0.5, 0.5, 0.5], ["Cu", "4i", 0, 0.5, 0.2507], ["In", "1b", 0, 0, 0.5], ["In", "1c", 0.5, 0.5, 0]]}}, "notes_on_the_results": {"notes": ["No lower state came from starting with parallel or opposed spins."]}, "run_times": {"relaxation_and_ground_state": ["The learned potential PET-MAD, first guess at the structure, which DFT may not use (8 atoms): 15 s on 4 vCPUs (AMD EPYC).", "r²SCAN single point, 9 runs: from 8 s (8 atoms, 256 k-points, light settings) to 28 s (16 atoms, 128 k-points, spin-polarised, light settings) on 4 vCPUs (AMD EPYC), summing to 2.5 min.", "r²SCAN single point (16 atoms, 128 k-points, spin-polarised, light settings): 14 s on 16 vCPUs (AMD EPYC).", "r²SCAN relaxation (8 atoms, 294 k-points, 5 steps): 16 s on 4 vCPUs (AMD EPYC).", "r²SCAN relaxation (8 atoms, 720 k-points, 5 steps): 11 s on 16 vCPUs (AMD EPYC).", "r²SCAN single point with band energies (8 atoms, 360 k-points, bands at 186 k-points): 18 s on 4 vCPUs (AMD EPYC).", "Together these used 20 vCPU-minutes."]}}